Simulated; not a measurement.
{"case": "B in place of Ge at the interface of GeO₂ on Ge(001)", "method": "The results below are calculated by density functional theory, and not measured. Each follows the name of its functional. The learned potential PET-MAD relaxed 280 starting structures. From its lowest, undistorted sites and displacements of the best, r²SCAN in our DFT code (PAW, 500 eV, Gaussian smearing of 0.1 eV) relaxed 32 to 0.02 eV/Å on a shifted 3×3 k-mesh, and gave the listed sites' values on 5×5. The slab has a dipole correction. Its two ends are held, at the distance that PET-MAD's relaxation or else the clean cell gave, unless r²SCAN's stress across it was over 0.3 GPa and so reset that. HSE06, also in our DFT code, ran on the whole cell at r²SCAN's structures. Its value is its difference from r²SCAN on 2×2, added to r²SCAN's. Taking that on 2×2 with another shift instead moves the energies and shifts that are given by up to 0.02 eV. For the lower density, only each region's lowest site, and any undistorted rival of a distorted one, were relaxed again by r²SCAN in a wider cell, with spin where they had it and values on 3×3. The meshes leave a change of under about 0.03 eV between the densities unresolved. A site has spin only where a moment is given. Nothing has spin–orbit coupling.", "check_against_measurements": "This method failed its check against measurements: at Si/SiO₂, r²SCAN missed six segregation energies from silicon's interior by 0.46 eV (root mean square), binding all five donors and acceptors 0.4 to 0.5 eV too weakly, and HSE06 did no better. Four energies that involve the oxide's interior put the dopant 2.5 to 4.6 eV too high there, and five potential steps missed measured changes in the band offset, mostly at unknown densities of dopant, by 1.06 eV, against 0.64 eV for guessing no change. No measurement tested the offsets themselves, which site is lowest, or any interface but SiO₂ on Si and on SiC.", "numerical_checks": "In 13 cases at insulators, r²SCAN single points in VASP came within 0.06 eV of our DFT code's for one segregation energy each and any shift, and a finer k-mesh moved those by up to 0.03 eV. A longer search found one lower site for that energy, of N by 0.18 eV, and a form of Se in Si that only a dense sheet can take.", "limits": "This is one ordered interface at 0 K, with one dopant atom in each cell. It has no steps, dislocations, vacancies, clusters or second phases, which can dominate a real sample, and nothing tests whether so much of the dopant would dissolve.", "interface": "Calculated figures here are r²SCAN's, unless another method is named. The slab has 30 Å of Ge(001), at r²SCAN's lattice constant (a = 5.676 Å), under 17 Å of GeO₂. The oxide is one small network of GeO₄ tetrahedra, of about 3.6 g/cm³ on average, which stands in for the glass but repeats with the cell. The middle of its widest cage is about 2.9 Å from the nearest atom. No bond dangles, and hydrogen closes both outer faces. The cell has four Ge atoms that bond both to O and to the semiconductor, with which they are counted. They lie in one plane, and each has two O neighbours. Two O atoms each bridge two of them. It is from 96 networks that were annealed by switching bonds under a model of springs. Of the denser ones, the learned potential PET-MAD picked and annealed four of low energy, and r²SCAN's energies chose among those. A real interface has many local structures, and this is only one. It was relaxed in r²SCAN with its top free, and its outer atoms at both ends are held from then on. Two dozen coolings of 3 ps with PET-MAD, which began at 700 to 1900 K, all returned to it.", "definitions": "The segregation energy is that of the cell with B on the lowest site found at the interface, less that with it on the lowest found in one side's interior, both in place of Ge. It is negative where the dopant prefers the interface, which reaches from about 3.6 Å under the boundary to 3.5 Å over it. The boundary is the height at which Ge, below, meets GeO₂. The energies in sites count from that lowest site at the interface. Every cell is neutral and has one dopant, so in an interior too the dopants form a sheet. Its carriers can pass to the other side, 1 to 2 nm away, so that reference isn't a bulk crystal's at a set Fermi level. The shift, or potential step, is the rise that the dopant gives to the bands of GeO₂ against those of Ge, from the electrostatic potential at each side's deep atoms. B was also tried in place of O or as an interstitial, with DFT only where the potential put that near the lowest. Sites that replace different atoms are compared at the chemical potentials that the crystals Ge and GeO₂ set, which is the oxygen-poor limit, with silica or germania in the quartz form.", "warnings": ["Some of these results are doubtful; see the notes after them."], "dopant_density_in_1e14_per_cm2": 1.55, "segregation_energy_eV": {"from the interior of Ge": {"r2SCAN": -2.43, "HSE06": -2.44}, "from the interior of GeO₂": {"r2SCAN": null, "HSE06": null}}, "potential_step_eV": {"r2SCAN": 0.38, "HSE06": 0.38}, "lowest_site_at_the_interface": {"relaxed_in": "r2SCAN", "place": "the interface", "sort": "in place of Ge", "height_over_the_boundary_A": 2.4, "neighbours": "3 O at 1.37 to 1.39 Å", "replaces_atom": 114, "moved_off_that_site_A": 0.7, "largest_move_of_another_atom_A": 1.1}, "partition_energy_eV": {"inside GeO₂ less inside Ge": {"r2SCAN": null, "HSE06": null}}, "at_a_lower_density_in_r2SCAN": {"dopant_density_in_1e14_per_cm2": 0.78, "segregation_energy_eV": {"from the interior of Ge": -2.09, "from the interior of GeO₂": null}, "potential_step_eV": 0.22, "neighbours_at_the_interface": "3 O at 1.37 to 1.38 Å"}, "sites": [{"relaxed_in": "r2SCAN", "place": "the interior of Ge", "sort": "in place of Ge", "height_over_the_boundary_A": -13.3, "neighbours": "4 Ge at 2.16 Å", "replaces_atom": 37, "counts_as_the_interface": false, "energy_eV": {"r2SCAN": 2.43, "HSE06": 2.44}}, {"relaxed_in": "r2SCAN", "place": "the sixth atomic layer of Ge", "sort": "in place of Ge", "height_over_the_boundary_A": -7.6, "neighbours": "4 Ge at 2.16 Å", "replaces_atom": 22, "counts_as_the_interface": false, "energy_eV": {"r2SCAN": 2.38}, "raises_the_upper_ends_levels_against_the_lowers_by_eV": {"r2SCAN": 0.13}}, {"relaxed_in": "r2SCAN", "place": "the third atomic layer of Ge", "sort": "in place of Ge", "height_over_the_boundary_A": -3.4, "neighbours": "4 Ge at 2.12 to 2.18 Å", "replaces_atom": 11, "counts_as_the_interface": true, "energy_eV": {"r2SCAN": 2.37}, "potential_step_eV": {"r2SCAN": 0.31}}, {"relaxed_in": "r2SCAN", "place": "the first atomic layer of Ge", "sort": "in place of Ge", "height_over_the_boundary_A": -0.2, "neighbours": "2 O at 1.35 Å and 1 Ge at 2.16 Å", "replaces_atom": 2, "moved_off_that_site_A": 0.6, "counts_as_the_interface": true, "energy_eV": {"r2SCAN": 0.65}, "potential_step_eV": {"r2SCAN": -0.04}}, {"relaxed_in": "r2SCAN", "place": "the first atomic layer of Ge", "sort": "in place of Ge", "height_over_the_boundary_A": -0.2, "neighbours": "2 O at 1.35 to 1.36 Å and 1 Ge at 2.17 Å", "replaces_atom": 3, "moved_off_that_site_A": 0.7, "counts_as_the_interface": true, "energy_eV": {"r2SCAN": 0.75}, "potential_step_eV": {"r2SCAN": -0.05}}, {"relaxed_in": "r2SCAN", "place": "the first atomic layer of Ge", "sort": "in place of Ge", "height_over_the_boundary_A": -0.2, "neighbours": "2 O at 1.35 to 1.36 Å and 1 Ge at 2.16 Å", "replaces_atom": 1, "moved_off_that_site_A": 0.7, "counts_as_the_interface": true, "energy_eV": {"r2SCAN": 0.71}, "potential_step_eV": {"r2SCAN": -0.09}}, {"relaxed_in": "r2SCAN", "place": "the interface", "sort": "in place of Ge", "height_over_the_boundary_A": 2.4, "neighbours": "3 O at 1.37 to 1.39 Å", "replaces_atom": 114, "moved_off_that_site_A": 0.7, "largest_move_of_another_atom_A": 1.1, "counts_as_the_interface": true, "energy_eV": {"r2SCAN": 0.0, "HSE06": 0.0}, "potential_step_eV": {"r2SCAN": 0.38, "HSE06": 0.38}}, {"relaxed_in": "r2SCAN", "place": "the interface", "sort": "in place of Ge", "height_over_the_boundary_A": 2.6, "neighbours": "4 O at 1.45 to 1.54 Å", "replaces_atom": 105, "counts_as_the_interface": true, "energy_eV": {"r2SCAN": 0.9}, "potential_step_eV": {"r2SCAN": 1.67}}, {"relaxed_in": "r2SCAN", "place": "the interior of GeO₂", "sort": "in place of Ge", "height_over_the_boundary_A": 7.6, "neighbours": "4 O at 1.45 to 1.50 Å", "replaces_atom": 97, "moment_muB": {"r2SCAN": 0.6}, "counts_as_the_interface": false, "energy_eV": {"r2SCAN": 1.54}, "raises_the_upper_ends_levels_against_the_lowers_by_eV": {"r2SCAN": 1.66}}], "change_in_an_electrons_potential_energy": {"about": "In r²SCAN, with the dopant on that lowest site: the median over the other atoms in slices of 4 Å, against the deep atoms of Ge.", "height_over_the_boundary_A": [-30, -26, -22, -18, -14, -10, -6, -2, 2, 6, 10, 14, 16], "eV": [0.0, 0.0, 0.0, 0.01, 0.02, 0.04, 0.08, 0.2, 0.29, 0.37, 0.39, 0.39, 0.39]}, "why_null": ["For r²SCAN's segregation energy from GeO₂, HSE06's segregation energy from GeO₂, r²SCAN's partition energy, HSE06's partition energy and the lower density's energy from GeO₂: inside GeO₂ the dopant trades charge with Ge, so that its energy there is largely that of charging the slab, and depends on its depth."], "structures": {"about": "Cartesian positions in Å, both relaxed in r²SCAN. The doped one has the lowest site at the interface, and began from PET-MAD's relaxed structure. Atoms count from 1.", "cell": [[8.0271, 0.0, 0.0], [0.0, 8.0271, 0.0], [0.0, 0.0, 61.9253]], "boundary_z": 37.73, "held_atoms": [81, 82, 83, 84, 85, 86, 87, 88, 89, 90, 91, 92, 93, 94, 95, 96, 104, 108, 113, 118, 119, 120, 121, 123, 129, 133, 139, 144], "clean": ["Ge 3.876 1.667 37.142", "Ge 4.126 6.406 37.097", "Ge 8.001 2.285 37.131", "Ge 0.034 5.613 37.296", "Ge 5.948 2.057 35.851", "Ge 6.129 6.059 35.801", "Ge 1.938 1.941 35.719", "Ge 2.028 5.996 35.889", "Ge 5.991 4.042 34.399", "Ge 6.077 0.048 34.403", "Ge 1.945 7.948 34.366", "Ge 2.034 4.014 34.407", "Ge 4.010 4.025 32.954", "Ge 4.020 8.002 33.017", "Ge 8.015 0.002 32.912", "Ge 0.000 4.018 33.002", "Ge 4.016 1.987 31.580", "Ge 4.012 6.030 31.547", "Ge 0.015 2.031 31.545", "Ge 8.003 6.001 31.542", "Ge 6.019 2.004 30.143", "Ge 6.008 6.009 30.115", "Ge 2.022 2.011 30.133", "Ge 1.997 6.024 30.135", "Ge 6.009 4.001 28.705", "Ge 6.021 8.028 28.713", "Ge 2.003 0.003 28.713", "Ge 2.014 4.017 28.712", "Ge 4.010 4.012 27.280", "Ge 4.012 0.000 27.293", "Ge -0.001 0.002 27.289", "Ge 0.000 4.008 27.296", "Ge 4.009 2.003 25.865", "Ge 4.014 6.023 25.867", "Ge -0.001 2.007 25.868", "Ge -0.001 6.017 25.874", "Ge 6.018 2.006 24.447", "Ge 6.022 6.020 24.448", "Ge 2.004 2.004 24.444", "Ge 2.005 6.019 24.449", "Ge 6.019 4.013 23.027", "Ge 6.021 8.027 23.026", "Ge 2.004 8.024 23.025", "Ge 2.006 4.013 23.026", "Ge 4.013 4.013 21.605", "Ge 4.013 8.025 21.606", "Ge -0.001 8.026 21.603", "Ge -0.001 4.013 21.605", "Ge 4.013 2.006 20.185", "Ge 4.013 6.020 20.183", "Ge -0.001 2.007 20.183", "Ge 8.026 6.019 20.183", "Ge 6.019 2.006 18.763", "Ge 6.019 6.019 18.762", "Ge 2.006 2.006 18.763", "Ge 2.006 6.020 18.762", "Ge 6.019 4.013 17.341", "Ge 6.020 8.027 17.341", "Ge 2.006 8.027 17.341", "Ge 2.006 4.013 17.341", "Ge 4.013 4.013 15.920", "Ge 4.013 8.027 15.920", "Ge -0.001 8.027 15.920", "Ge -0.001 4.013 15.921", "Ge 4.013 2.006 14.499", "Ge 4.013 6.020 14.500", "Ge 0.000 2.006 14.500", "Ge 0.000 6.020 14.500", "Ge 6.020 2.007 13.079", "Ge 6.020 6.020 13.079", "Ge 2.006 2.006 13.079", "Ge 2.006 6.020 13.079", "Ge 6.020 4.013 11.660", "Ge 6.020 8.027 11.660", "Ge 2.006 8.027 11.660", "Ge 2.006 4.013 11.660", "Ge 4.013 4.014 10.243", "Ge 4.013 8.027 10.243", "Ge 0.000 8.027 10.243", "Ge 0.000 4.014 10.243", "Ge 4.014 2.007 8.832", "Ge 4.014 6.020 8.832", "Ge 0.000 2.007 8.832", "Ge 0.000 6.020 8.832", "Ge 6.020 2.007 7.413", "Ge 6.020 6.020 7.413", "Ge 2.007 2.007 7.413", "Ge 2.007 6.020 7.413", "H 6.020 0.818 6.450", "H 6.020 3.196 6.450", "H 6.020 7.209 6.450", "H 6.020 4.831 6.450", "H 2.007 3.196 6.450", "H 2.007 0.818 6.450", "H 2.007 4.831 6.450", "H 2.007 7.209 6.450", "Ge 7.609 3.273 45.441", "Ge 7.651 6.849 49.259", "Ge 2.911 5.991 44.554", "Ge 0.466 4.006 48.285", "Ge 5.401 6.855 42.627", "Ge 3.297 4.952 49.838", "Ge 0.066 1.557 40.269", "Ge 3.054 3.064 53.913", "Ge 3.123 2.683 40.228", "Ge 0.782 6.549 40.362", "Ge 4.555 3.176 44.752", "Ge 0.367 4.806 53.987", "Ge 4.250 2.291 51.121", "Ge 4.688 7.816 49.187", "Ge 3.561 0.571 46.463", "Ge 5.453 1.869 42.007", "Ge 6.067 2.461 53.647", "Ge 3.937 5.746 40.140", "Ge 0.491 1.130 47.338", "Ge 0.096 5.277 43.200", "Ge 1.565 6.677 51.797", "H 2.090 7.804 52.651", "H 7.842 5.519 55.205", "H 6.179 1.213 54.505", "H 2.640 1.928 54.836", "O 0.214 0.012 41.078", "O 2.084 4.485 54.239", "O 0.081 3.915 37.808", "O 5.901 0.467 42.928", "O 3.892 6.291 48.899", "O 3.800 0.832 50.270", "O 2.076 4.175 48.887", "O 4.747 3.518 54.183", "O 7.968 1.583 45.735", "O 0.983 7.268 50.255", "O 1.238 6.215 44.125", "O 2.914 2.523 52.240", "O 0.085 3.632 43.806", "O 3.264 4.327 44.952", "O 0.445 5.264 41.492", "O 4.891 0.520 47.606", "O 5.910 3.576 45.775", "O 7.617 3.261 53.725", "O 7.942 7.558 47.687", "O 6.222 7.536 49.966", "O 5.136 3.178 43.106", "O 3.247 6.970 45.942", "O 0.230 5.807 52.554", "O 3.607 4.218 40.905", "O 7.422 5.123 49.091", "O 5.304 6.522 40.910", "O 7.964 2.341 48.502", "O 3.911 1.587 45.096", "O 7.930 6.376 38.868", "O 4.044 0.023 37.779", "O 3.775 6.534 43.144", "O 2.827 5.510 51.426", "O 2.232 1.192 47.402", "O 4.482 3.691 50.098", "O 4.445 5.407 38.508", "O 6.523 5.891 43.533", "O 0.478 4.294 46.552", "O 6.700 2.394 40.900", "O 3.469 2.679 38.524", "O 1.435 2.569 40.591", "O 7.966 1.238 38.552", "O 2.489 6.723 40.036", "O 4.019 1.459 41.088", "O 5.752 2.023 51.978"], "doped": ["Ge 3.820 1.749 37.262", "Ge 3.333 6.551 38.144", "Ge 8.010 2.361 37.311", "Ge -0.289 5.673 37.416", "Ge 5.936 2.006 36.040", "Ge 5.716 5.998 36.057", "Ge 1.895 2.003 35.842", "Ge 1.895 6.045 36.143", "Ge 5.953 4.027 34.614", "Ge 5.991 -0.030 34.645", "Ge 1.917 7.966 34.572", "Ge 2.026 4.082 34.600", "Ge 4.002 4.026 33.140", "Ge 3.984 8.021 33.205", "Ge 7.957 -0.035 33.151", "Ge -0.028 4.046 33.211", "Ge 3.959 1.994 31.767", "Ge 3.981 6.039 31.748", "Ge -0.026 2.018 31.789", "Ge 7.960 6.005 31.735", "Ge 5.989 2.012 30.363", "Ge 5.970 6.020 30.309", "Ge 1.966 2.003 30.339", "Ge 1.965 6.022 30.340", "Ge 5.976 4.003 28.914", "Ge 5.990 8.041 28.918", "Ge 1.964 -0.001 28.915", "Ge 1.969 4.014 28.920", "Ge 3.974 4.007 27.493", "Ge 3.980 0.007 27.501", "Ge -0.036 0.005 27.491", "Ge -0.037 4.011 27.499", "Ge 3.976 2.005 26.069", "Ge 3.982 6.022 26.080", "Ge -0.032 2.010 26.070", "Ge -0.034 6.019 26.077", "Ge 5.988 2.008 24.652", "Ge 5.988 6.020 24.654", "Ge 1.974 2.007 24.647", "Ge 1.977 6.022 24.657", "Ge 5.991 4.015 23.230", "Ge 5.992 8.027 23.231", "Ge 1.978 8.026 23.229", "Ge 1.980 4.016 23.230", "Ge 3.987 4.015 21.807", "Ge 3.987 8.027 21.808", "Ge -0.027 8.026 21.808", "Ge -0.026 4.015 21.809", "Ge 3.991 2.007 20.387", "Ge 3.991 6.021 20.385", "Ge -0.023 2.008 20.387", "Ge 8.004 6.021 20.385", "Ge 5.999 2.007 18.965", "Ge 5.999 6.021 18.963", "Ge 1.985 2.007 18.965", "Ge 1.985 6.021 18.964", "Ge 6.003 4.014 17.542", "Ge 6.003 8.028 17.542", "Ge 1.989 8.028 17.542", "Ge 1.989 4.014 17.542", "Ge 3.998 4.014 16.121", "Ge 3.998 8.028 16.121", "Ge -0.016 8.028 16.120", "Ge -0.016 4.014 16.121", "Ge 4.002 2.007 14.699", "Ge 4.002 6.021 14.700", "Ge -0.012 2.007 14.699", "Ge -0.012 6.021 14.699", "Ge 6.010 2.007 13.278", "Ge 6.010 6.021 13.279", "Ge 1.996 2.007 13.278", "Ge 1.996 6.021 13.278", "Ge 6.014 4.014 11.859", "Ge 6.014 8.027 11.858", "Ge 2.000 8.027 11.858", "Ge 2.000 4.014 11.859", "Ge 4.008 4.014 10.441", "Ge 4.008 8.027 10.441", "Ge -0.005 8.027 10.440", "Ge -0.005 4.014 10.441", "Ge 4.014 2.007 9.029", "Ge 4.014 6.020 9.029", "Ge 0.000 2.007 9.029", "Ge 0.000 6.020 9.029", "Ge 6.020 2.007 7.610", "Ge 6.020 6.020 7.610", "Ge 2.007 2.007 7.610", "Ge 2.007 6.020 7.610", "H 6.020 0.818 6.648", "H 6.020 3.196 6.648", "H 6.020 7.209 6.648", "H 6.020 4.831 6.648", "H 2.007 3.196 6.648", "H 2.007 0.818 6.648", "H 2.007 4.831 6.648", "H 2.007 7.209 6.648", "Ge 7.694 3.292 45.397", "Ge 7.676 6.859 49.234", "Ge 2.991 6.004 44.522", "Ge 0.502 4.019 48.253", "Ge 5.470 6.785 42.576", "Ge 3.314 4.958 49.845", "Ge 0.439 1.722 40.445", "Ge 3.054 3.064 53.913", "Ge 3.408 2.941 40.223", "Ge 0.759 6.639 40.276", "Ge 4.637 3.160 44.732", "Ge 0.367 4.806 53.987", "Ge 4.254 2.293 51.124", "Ge 4.713 7.818 49.192", "Ge 3.610 0.562 46.456", "Ge 5.674 1.874 41.958", "Ge 6.067 2.461 53.647", "B 4.731 5.462 40.179", "Ge 0.534 1.140 47.305", "Ge 0.173 5.308 43.167", "Ge 1.567 6.675 51.796", "H 2.090 7.804 52.651", "H 7.842 5.519 55.205", "H 6.179 1.213 54.505", "H 2.640 1.928 54.836", "O 0.617 0.125 41.143", "O 2.084 4.485 54.239", "O -0.045 4.002 37.977", "O 6.047 0.391 42.765", "O 3.914 6.294 48.906", "O 3.816 0.832 50.269", "O 2.098 4.178 48.892", "O 4.747 3.518 54.183", "O 8.042 1.597 45.691", "O 1.005 7.258 50.243", "O 1.315 6.228 44.107", "O 2.914 2.523 52.240", "O 0.185 3.654 43.765", "O 3.356 4.331 44.876", "O 0.487 5.376 41.451", "O 4.929 0.518 47.611", "O 5.994 3.582 45.743", "O 7.617 3.261 53.725", "O 7.969 7.576 47.665", "O 6.251 7.538 49.960", "O 5.219 3.108 43.092", "O 3.311 6.957 45.934", "O 0.230 5.807 52.554", "O 4.138 4.412 40.829", "O 7.443 5.136 49.040", "O 5.460 6.388 40.875", "O 7.996 2.355 48.458", "O 3.983 1.581 45.096", "O 7.664 6.550 38.935", "O 3.922 0.188 38.074", "O 3.844 6.616 43.133", "O 2.837 5.511 51.433", "O 2.275 1.183 47.384", "O 4.496 3.695 50.107", "O 4.677 5.604 38.799", "O 6.583 5.862 43.541", "O 0.558 4.305 46.520", "O 7.040 2.502 41.061", "O 3.453 2.978 38.480", "O 1.776 2.781 40.809", "O 8.354 1.373 38.727", "O 2.359 6.453 39.623", "O 4.355 1.610 40.839", "O 5.755 2.019 51.979"]}, "notes_on_the_results": {"warnings": ["The doped cell has a partly filled band. So its step includes the band bending in Ge by any carriers that balance the dopant's charge, and isn't a change in the band offset.", "In r²SCAN the segregation energy from Ge changes by +0.34 eV at the lower density, so the main value isn't a lone dopant's."]}, "run_times": ["r²SCAN relaxation in our DFT code, 17 runs (165 atoms): 360 to 1,289 s each on 16 vCPUs (AMD EPYC).", "search of the dopant's sites with the learned potential PET-MAD (165 atoms): 631 s on 16 vCPUs (Intel Xeon).", "r²SCAN relaxation in our DFT code, 31 runs (165 to 330 atoms): 408 to 2,252 s each on 32 vCPUs (AMD EPYC).", "r²SCAN single point in our DFT code, 16 runs (2 to 165 atoms): 6 to 728 s each on 16 vCPUs (AMD EPYC).", "r²SCAN single point in our DFT code, 3 runs (165 atoms): 664 to 725 s each on 60 vCPUs (Intel Xeon).", "r²SCAN single point in our DFT code, 7 runs (165 to 330 atoms): 202 to 788 s each on 32 vCPUs (AMD EPYC).", "HSE06 single point in our DFT code, 6 runs (165 atoms): 146 to 212 s each on 32 vCPUs (AMD EPYC).", "r²SCAN band edges of a bulk crystal in our DFT code, 2 runs (2 atoms): 4 to 6 s each on 16 vCPUs (AMD EPYC).", "HSE06 band edges of a bulk crystal in our DFT code (2 atoms): 6 s on 16 vCPUs (AMD EPYC)."]}